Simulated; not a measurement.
{"formula": "K8Au6O", "space_group": "R-3", "property": "Bader charges", "method": {"name": "r²SCAN, with Bader's analysis of the density", "program": "our DFT code", "known_error": "In our tests on over 100 crystals, our DFT code's and VASP's mean charges of an element differed by 0.01 e in the median, and by about 0.3 e at most, in perchlorates, where our DFT code's match a calculation with all the electrons."}, "notes": ["A Bader charge is not an oxidation state: in a salt it's usually smaller, and in an alloy it also counts how the atoms share the space.", "Our own script averages the atoms' charges, and gives any maximum of the density on a bond between two like atoms of a non-metal or metalloid to those atoms.", "The values leave out spin–orbit coupling.", "The remaining notes are on the crystal's structure and ground state.", "In an intermetallic compound, boride, carbide or silicide of a transition metal, the gap in r²SCAN can be too wide as well as too narrow."], "values": {"mean_charges_e": {"K": 0.78, "Au": -0.8, "O": -1.47}, "mean_basin_volumes_Å3": {"K": 22.7, "Au": 48.2, "O": 21.5}}, "structure": {"cell": {"a": 9.825, "c": 17.966}, "sites": [["K", "6c", 0, 0, 0.3637], ["K", "18f", 0.0058, 0.2216, 0.083], ["Au", "18f", 0.0249, 0.4306, 0.9321], ["O", "3a", 0, 0, 0]], "relaxed_in": "r²SCAN", "starting_structure": "a calculated one from the Alexandria database"}, "ground_state": {"method": "r²SCAN", "program": "our DFT code", "energy_above_hull_meV_per_atom": 48, "magnetic_order": "none"}, "run_times": {"this_property": ["Our DFT code, r²SCAN single point with Bader charges (15 atoms, 80 k-points): 35 s on 4 vCPUs (Intel Xeon)."]}}